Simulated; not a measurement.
{"formula": "Ba3AlO5", "space_group": "I4/mcm", "property": "electric field gradients and quadrupole couplings", "method": {"name": "r²SCAN", "program": "dft", "known_error": "In our tests on 74 crystals, none a known magnet or with a U, 83 quadrupole couplings lay typically 10% from the measured ones, but small ones can be far off, and in four salts with nearly degenerate d orbitals Fe's Mössbauer splittings were mostly 1.6 to 3 times too large."}, "notes": ["The gradients are for atoms at rest. Vzz is the tensor's principal value of largest size. A coupling is the size of eQVzz/h, for the isotope's tabulated quadrupole moment Q (Stone, IAEA, INDC(NDS)-0833, 2021). A site's number counts its element's sites in the structure's order.", "The gradients are those of the magnetic state, whose order, uneven filling of the orbitals or slight distortion can give a site a gradient or an asymmetry that the structure's symmetry forbids. Where it makes a site's atoms differ, the largest is given. An NQR line leaves out the hyperfine field of that order, which would split it.", "The remaining notes are on the crystal's structure and ground state.", "Without a U, r²SCAN can turn an insulating oxide or halide with moments into a metal.", "r²SCAN can give a metal moments that are too large, or that the real one lacks, and can choose the wrong order."], "caution": "Some of these results are doubtful; see the notes after them.", "values": {"sites": {"Ba1": {"Vzz_1e21_V_per_m2": -0.38, "asymmetry": 0.0, "isotope": "137Ba", "quadrupole_coupling_size_MHz": 2.19, "highest_NQR_line_MHz": 1.09}, "Ba2": {"Vzz_1e21_V_per_m2": -1.54, "asymmetry": 0.63, "isotope": "137Ba", "quadrupole_coupling_size_MHz": 8.76, "highest_NQR_line_MHz": 4.67}, "Al": {"Vzz_1e21_V_per_m2": -1.22, "asymmetry": 0.0, "Vzz_axis": "along c", "isotope": "27Al", "quadrupole_coupling_size_MHz": 4.33, "highest_NQR_line_MHz": 1.3}, "O1": {"Vzz_1e21_V_per_m2": -4.7, "asymmetry": 0.0, "isotope": "17O", "quadrupole_coupling_size_MHz": 2.91, "highest_NQR_line_MHz": 0.873}, "O2": {"Vzz_1e21_V_per_m2": 2.55, "asymmetry": 0.2, "isotope": "17O", "quadrupole_coupling_size_MHz": 1.58, "highest_NQR_line_MHz": 0.469}}}, "structure": {"cell": {"a": 7.229, "c": 11.661}, "sites": [["Ba", "4a", 0, 0, 0.25], ["Ba", "8h", 0.177, 0.677, 0], ["Al", "4b", 0, 0.5, 0.25], ["O", "4c", 0, 0, 0], ["O", "16l", 0.1345, 0.6345, 0.3449]], "relaxed_in": "r²SCAN", "starting_structure": "a calculated one from the Alexandria database"}, "ground_state": {"method": "r²SCAN", "program": "dft", "energy_above_hull_meV_per_atom": 55, "magnetic_order": "ferromagnetic"}, "notes_on_the_results": {"notes": ["By Löwdin's projections, Al's p orbital along the axis of Vzz holds 0.46 electrons, and the two across it 0.44 each on average. These counts move charge from anions to cations, so they compare only between sites with like neighbours, and to about 0.03 electron. So small an imbalance says little about the gradient.", "At Ba1, Ba2, O1 and O2, a coarser mesh of k-points may change the gradient by up to a quarter, or by 0.04 × 10²¹ V/m² where it is small."]}, "run_times": {"this_property": ["r²SCAN single point with electric field gradients, 2 runs (18 atoms, spin-polarised): 30 s (7×7×7 k-mesh) and 51 s (9×9×9 k-mesh) on 16 vCPUs (Intel Xeon).", "r²SCAN single point (18 atoms, 400 k-points, spin-polarised): 25 s on 16 vCPUs (AMD EPYC).", "Together these used 28 vCPU-minutes."]}}